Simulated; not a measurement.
{"formula": "CsSb(SO4)2", "space_group": "P2_12_12_1", "property": "Mössbauer parameters", "of": {"nucleus": "121Sb"}, "method": {"name": "r²SCAN", "program": "dft", "known_error": "In our tests its isomer shifts missed 16 measured ones by 0.5 mm/s on average, and its quadrupole couplings missed 83 measured ones of various elements, three of them Sb's, by 10% in the median."}, "notes": ["The parameters are for atoms at rest. Velocities are for the γ ray of 37.13 keV. The coupling is eQVzz, for the ground level's tabulated quadrupole moment Q of −543 mb (Stone, IAEA, INDC(NDS)-0833, 2021).", "The isomer shift is against InSb, from the density at the nucleus by a straight line that is fitted to the measured shifts of 16 sites. In our tests that line put InSb itself at +0.47 mm/s, and not at zero. How well it ranks similar crystals hasn't been tested.", "Spin–orbit coupling is left out, which can move the gradients at and beside Sb. In our tests it moved some heavy elements' by next to nothing, and Bi's in Bi₂Se₃ by over half.", "The remaining notes are on the crystal's structure and ground state.", "The gap in r²SCAN is typically 20 to 30% too narrow, by our tests."], "values": {"sites": {"Sb": {"isomer_shift_mm_per_s": -8.17, "quadrupole_coupling_mm_per_s": 10.68, "Vzz_1e21_V_per_m2": -24.4, "asymmetry": 0.11, "Vzz_axis": "at 38° to its shortest bond (to O)"}}}, "structure": {"cell": {"a": 5.26, "b": 9.715, "c": 14.987}, "sites": [["Cs", "4a", 0.237, 0.1625, 0.2607], ["Sb", "4a", 0.2092, 0.5098, 0.4805], ["S", "4a", 0.2299, 0.1733, 0.903], ["S", "4a", 0.2367, 0.1548, 0.5851], ["O", "4a", 0.0072, 0.0716, 0.6114], ["O", "4a", 0.0074, 0.8707, 0.3931], ["O", "4a", 0.0319, 0.9316, 0.1175], ["O", "4a", 0.0601, 0.1179, 0.8362], ["O", "4a", 0.1368, 0.1425, 0.9954], ["O", "4a", 0.2184, 0.3318, 0.8932], ["O", "4a", 0.2402, 0.2823, 0.6347], ["O", "4a", 0.2444, 0.8319, 0.9887]], "relaxed_in": "r²SCAN", "starting_structure": "a calculated one from the Materials Project"}, "ground_state": {"method": "r²SCAN", "program": "dft", "energy_above_hull_meV_per_atom": 0, "magnetic_order": "none"}, "notes_on_the_results": {"notes": ["By Löwdin's projections, Sb's valence shell holds 1.83 s and 1.57 p electrons, of which the p orbital along the axis of Vzz holds 0.64 electrons, and the two across it 0.46 each on average. These counts move charge from anions to cations, so they compare only between sites with like neighbours, and to about 0.03 electron. In our tests an imbalance of under 0.2 electron followed the gradient poorly. In a few test crystals an s electron was worth about −19 mm/s of shift, and a p electron +1."]}, "run_times": {"this_property": ["r²SCAN single point with electric field gradients (48 atoms, 60 k-points): 42 s on 16 vCPUs (AMD EPYC).", "r²SCAN single point (48 atoms, 60 k-points): 58 s on 16 vCPUs (AMD EPYC).", "Together these used 27 vCPU-minutes."]}}